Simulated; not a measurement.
{"formula": "MgPd2Sn", "space_group": "Fm-3m", "property": "shifts of the vibrations at Γ with pressure", "method": {"name": "harmonic modes at Γ, from force constants by perturbation theory in r²SCAN, in cells with 2% less and more volume, with the shape and atoms relaxed", "program": "The DFT code, with our own scripts for the modes and their slopes", "known_error": "In our only test on a metal, Sb, the slope was nearly twice the measured one, while in 14 insulators without moments, half of 62 measured slopes, all under 10 cm⁻¹ per GPa, were met within 0.4."}, "notes": ["A Grüneisen parameter is −d ln ν/d ln V, and a slope is that times the frequency over the bulk modulus, both at zero pressure and 0 K.", "In our tests, two codes' Grüneisen parameters differed by up to 0.15 for lines above 170 cm⁻¹, and mostly by up to 0.4 for those from 90 to 150, and none under 90 was compared. For a line near 90 cm⁻¹ that pressure softens fast, they were −5.9 and −4.4.", "In our tests on 20 non-magnetic metals in r²SCAN, 1.5 times the k-points along each axis changed the highest line's Grüneisen parameter by 3% or less in 18, and by 10 and 14% in the other two.", "The k-points can move a metal's low modes far: in our tests a denser mesh raised one by half in one metal, and made a large imaginary one real in another.", "The values leave out spin–orbit coupling."], "caution": "Some of these results are doubtful; see the notes after them.", "structure": {"cell": {"a": 6.44}, "sites": [["Mg", "4a", 0, 0, 0], ["Pd", "8c", 0.25, 0.25, 0.25], ["Sn", "4b", 0.5, 0.5, 0.5]], "relaxed_in": "r²SCAN", "starting_structure": "a calculated one from the Open Quantum Materials Database"}, "values": {"highest_mode_slope_cm-1_per_GPa": 3.8, "highest_mode_gruneisen_parameter": 1.98, "least_gruneisen_parameter_of_modes_from_50_cm-1": 1.98, "modes": [{"frequency_cm-1": 96, "symmetry": "T2g", "allowed_in": "Raman", "gruneisen_parameter": 4.1, "slope_cm-1_per_GPa": 3.1, "kinetic_energy_and_motion": "Pd 100%"}, {"frequency_cm-1": 151, "symmetry": "T1u", "allowed_in": "infrared", "gruneisen_parameter": 2.6, "slope_cm-1_per_GPa": 3.1, "kinetic_energy_and_motion": "Sn 63%, Pd 37%"}, {"frequency_cm-1": 242, "symmetry": "T1u", "allowed_in": "infrared", "gruneisen_parameter": 1.98, "slope_cm-1_per_GPa": 3.8, "kinetic_energy_and_motion": "Mg 93%"}], "bulk_modulus_GPa": 126}, "ground_state": {"method": "r²SCAN", "program": "dft", "energy_above_hull_meV_per_atom": 0, "magnetic_order": "none"}, "notes_on_the_results": {"notes": ["If it's really a metal, free electrons largely hide the infrared lines.", "A separate calculation of its harmonic spectrum, by frozen waves, found no imaginary mode at its own wavevectors."]}, "run_times": {"this_property": ["r²SCAN relaxation in a fixed cell, 3 runs (4 atoms, 15×15×15 k-mesh, 1 step): 14 to 18 s each on 4 vCPUs (Intel Xeon), summing to 47 s.", "r²SCAN DFPT Γ-point phonons with their ground state, 3 runs (4 atoms, 15×15×15 k-mesh): 2.5 to 3.6 min each on 16 vCPUs (Intel Xeon), summing to 8.9 min.", "Together these used 2.4 vCPU-hours."]}}